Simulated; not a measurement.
{"material": "amorphous Ti₀.₇Al₀.₃O₁.₃₅N₀.₃₄ on Si", "family": "amorphous insulators on silicon, germanium and other cubic channels", "design": {"channel": "Si", "host": "Ti", "guest": "Al", "share": 0.3, "nitrogen": 0.2}, "what": "one periodic stack of amorphous Ti₀.₇Al₀.₃O₁.₃₅N₀.₃₄ and Si(001), with two interfaces", "formula": "Al14Ti32N18O74Si88", "method": "A stack is periodic, with two abrupt interfaces on Si(001), and has no native oxide, interlayer, hydrogen or fixed charge. The insulator has just enough extra anions to take the electrons of the faces' cut bonds. The insulator was melted and quenched between the faces by the learned potential PET-MAD, with every mass set to 25 u, under restraints that keep the channel whole, its back bonds free of anions, the anions apart and the film unpolarised. Then r²SCAN relaxed it for up to about eight steps at one k-point, with the channel's inner planes held, and lined up the two sides by the potentials at their atoms. The insulator's edges are medians over 6 cells of the glass alone, which PET-MAD quenched and r²SCAN relaxed. They are from PBE0 with 1/ε∞ of exact exchange, in one snapshot of PET-MAD's zero-point and 300 K vibrations. The channel's edges are HSE06's at r²SCAN's lattice, with the valence edge raised as spin–orbit coupling raises r²SCAN's. The code is our DFT code, but for the channel's lattice and spin–orbit shift and the glass's ε∞, which are VASP's.", "check_against_measurements": {"summary": "This method failed its check, against internal photoemission from one group on 12 channels and photoemission from seven groups on silicon. Between channels, a change in the insulator's conduction edge over the channel's valence edge was 0.68 eV off (root mean square), where 0.5 was allowed and predicting no change gives 0.70. A change of insulator was 0.69 eV off for electrons, against 0.64, and 0.87 for holes, against 0.92. Without silica, both were about twice as far off as predicting no change. Against internal photoemission, the conduction edges of insulators other than silica lay 0.5 eV too low on silicon, on average, and 0.5 eV too high on germanium. Barriers for holes were 0.7 eV too high on average, and Al₂O₃'s and HfO₂'s on silicon 0.9 to 2.3 eV too high. Nine of the alloy channels weren't compared, SiGe among them. The channel's gap, which the barrier for electrons subtracts, is unchecked, as are the density, the permittivity and the bonds.", "properties": {}}, "caveats": ["The potential feels no long-range field, and it sets where the ions near the interface end up, and so the interface's dipole. Melting eight pairs again in r²SCAN moved their mean barriers by up to 0.7 eV, and the standard errors leave that out.", "A stack has a gap if r²SCAN gives it over 0.3 eV at its one k-point. The others are averaged in, and the mean is unsound if they are the majority.", "By our own rule, a cell is partly crystallised if its cations' strongest Bragg peak is over half a perfect crystal's. Glassy ones have 0.15 to 0.4 of it, and some lie between.", "The hybrid's gaps of these glasses can miss those of real films by about 2 eV either way. Silica's is 9.9 eV against a measured 8.9 (Afanas'ev and Stesmans, 2000)."], "against_photoemission": "This very pair wasn't compared. In the check's TiO₂ on Si, the barrier for holes is 1.13 eV above one group's measured value. Nitrogen moves the valence edge, and this design may miss by another amount.", "this_stack": {"electron_barrier_ev": null, "hole_barrier_ev": null, "r2scan_gap_at_one_k_point_ev": 0.267}, "mean_of_all_stacks": {"electron_barrier_ev": null, "hole_barrier_ev": null, "percent_with_a_gap": 0.0}, "partly_crystallised": false, "strongest_bragg_peak_of_the_cations": 0.219, "mean_atom_of_the_channel_faces": {"bonds_to_insulator_anions": 2.0, "bonds_to_insulator_cations": 0.312, "bonds_along_the_face": 0.0, "share_with_under_four_bonds": 0.0}, "largest_force_left_ev_angstrom": 0.199, "quench_ps": 14.4, "structure_from_learned_potential": {"lattice_angstrom": [[10.88, 0.0, 0.0], [0.0, 10.88, 0.0], [0.0, 0.0, 30.941]], "sites_fractional": [["Si", 0.9789, 0.983, 0.4477], ["Si", 0.276, 0.2689, 0.4293], ["Si", 0.0351, 0.5135, 0.4468], ["Si", 0.2304, 0.726, 0.4408], ["Si", 0.5174, 0.0176, 0.4404], ["Si", 0.7172, 0.2353, 0.4466], ["Si", 0.4679, 0.4782, 0.4382], ["Si", 0.7742, 0.7726, 0.4454], ["Si", 0.1258, 0.3821, 0.3938], ["Si", 0.3859, 0.1221, 0.3913], ["Si", 0.1201, 0.8759, 0.4], ["Si", 0.3698, 0.6247, 0.3944], ["Si", 0.6231, 0.3762, 0.398], ["Si", 0.8711, 0.1287, 0.4028], ["Si", 0.6298, 0.8734, 0.399], ["Si", 0.8831, 0.6236, 0.4027], ["Si", 0.9965, 0.2491, 0.3543], ["Si", 0.2477, 0.997, 0.3531], ["Si", 0.9993, 0.7495, 0.354], ["Si", 0.2494, 0.5021, 0.3495], ["Si", 0.5063, 0.2533, 0.3502], ["Si", 0.7517, 0.0031, 0.3542], ["Si", 0.502, 0.7513, 0.3534], ["Si", 0.7538, 0.5028, 0.3554], ["Si", 0.125, 0.125, 0.3077], ["Si", 0.375, 0.375, 0.3077], ["Si", 0.125, 0.625, 0.3077], ["Si", 0.375, 0.875, 0.3077], ["Si", 0.625, 0.125, 0.3077], ["Si", 0.875, 0.375, 0.3077], ["Si", 0.625, 0.625, 0.3077], ["Si", 0.875, 0.875, 0.3077], ["Si", 0.0, 0.0, 0.2637], ["Si", 0.25, 0.25, 0.2637], ["Si", 0.0, 0.5, 0.2637], ["Si", 0.25, 0.75, 0.2637], ["Si", 0.5, 0.0, 0.2637], ["Si", 0.75, 0.25, 0.2637], ["Si", 0.5, 0.5, 0.2637], ["Si", 0.75, 0.75, 0.2637], ["Si", 0.125, 0.375, 0.2198], ["Si", 0.375, 0.125, 0.2198], ["Si", 0.125, 0.875, 0.2198], ["Si", 0.375, 0.625, 0.2198], ["Si", 0.625, 0.375, 0.2198], ["Si", 0.875, 0.125, 0.2198], ["Si", 0.625, 0.875, 0.2198], ["Si", 0.875, 0.625, 0.2198], ["Si", 0.0, 0.25, 0.1758], ["Si", 0.25, 0.0, 0.1758], ["Si", 0.0, 0.75, 0.1758], ["Si", 0.25, 0.5, 0.1758], ["Si", 0.5, 0.25, 0.1758], ["Si", 0.75, 0.0, 0.1758], ["Si", 0.5, 0.75, 0.1758], ["Si", 0.75, 0.5, 0.1758], ["Si", 0.125, 0.125, 0.1319], ["Si", 0.375, 0.375, 0.1319], ["Si", 0.125, 0.625, 0.1319], ["Si", 0.375, 0.875, 0.1319], ["Si", 0.625, 0.125, 0.1319], ["Si", 0.875, 0.375, 0.1319], ["Si", 0.625, 0.625, 0.1319], ["Si", 0.875, 0.875, 0.1319], ["Si", 0.9936, 0.0051, 0.0872], ["Si", 0.2514, 0.2516, 0.0875], ["Si", 0.9991, 0.4962, 0.0878], ["Si", 0.2488, 0.7528, 0.0877], ["Si", 0.4979, 0.001, 0.087], ["Si", 0.7511, 0.256, 0.0866], ["Si", 0.4989, 0.5002, 0.0878], ["Si", 0.7438, 0.7592, 0.0881], ["Si", 0.1272, 0.3729, 0.0425], ["Si", 0.3761, 0.1287, 0.0429], ["Si", 0.1169, 0.8764, 0.0451], ["Si", 0.3754, 0.6259, 0.0444], ["Si", 0.6286, 0.3854, 0.0426], ["Si", 0.879, 0.1384, 0.041], ["Si", 0.6221, 0.8836, 0.0403], ["Si", 0.8695, 0.6286, 0.049], ["Si", 0.0353, 0.2297, 0.9937], ["Si", 0.2322, 0.0101, 0.0028], ["Si", 0.0092, 0.7267, 0.0034], ["Si", 0.2286, 0.5234, 0.0014], ["Si", 0.5253, 0.2391, 0.0009], ["Si", 0.7338, 0.0348, 0.9987], ["Si", 0.5164, 0.7281, 0.9993], ["Si", 0.7372, 0.5332, 0.9996], ["Ti", 0.576, 0.1727, 0.9176], ["Ti", 0.375, 0.3297, 0.5514], ["O", 0.6134, 0.2696, 0.779], ["O", 0.7087, 0.7224, 0.4896], ["N", 0.3925, 0.5879, 0.6296], ["O", 0.2695, 0.6908, 0.7838], ["Al", 0.7068, 0.7916, 0.669], ["Ti", 0.7718, 0.3111, 0.8016], ["O", 0.9853, 0.1528, 0.8797], ["O", 0.4517, 0.7544, 0.9503], ["O", 0.3378, 0.2754, 0.6977], ["O", 0.719, 0.9506, 0.8254], ["O", 0.9579, 0.262, 0.6603], ["O", 0.6006, 0.8936, 0.6412], ["Ti", 0.4757, 0.2413, 0.8121], ["O", 0.3385, 0.1679, 0.7799], ["Ti", 0.498, 0.5328, 0.6759], ["Ti", 0.3533, 0.3761, 0.9142], ["N", 0.6326, 0.1416, 0.9769], ["O", 0.661, 0.4772, 0.8168], ["O", 0.544, 0.5457, 0.8926], ["Al", 0.1911, 0.8189, 0.7661], ["Ti", 0.1698, 0.1245, 0.5148], ["O", 0.4082, 0.3934, 0.7953], ["N", 0.0926, 0.3501, 0.8346], ["O", 0.2065, 0.464, 0.7613], ["O", 0.9543, 0.5649, 0.8063], ["O", 0.2944, 0.9114, 0.796], ["O", 0.545, 0.2973, 0.5392], ["O", 0.6789, 0.5122, 0.5517], ["O", 0.357, 0.8417, 0.6309], ["N", 0.8412, 0.3858, 0.8552], ["O", 0.0401, 0.516, 0.9033], ["O", 0.0193, 0.2806, 0.944], ["Al", 0.3983, 0.7655, 0.8129], ["O", 0.5001, 0.3053, 0.8682], ["Al", 0.8404, 0.9769, 0.6862], ["O", 0.1055, 0.5145, 0.5647], ["N", 0.4957, 0.7496, 0.5554], ["N", 0.1285, 0.1063, 0.9779], ["Ti", 0.5965, 0.6378, 0.522], ["N", 0.1455, 0.6138, 0.4672], ["Ti", 0.6428, 0.0825, 0.615], ["O", 0.3929, 0.9456, 0.7101], ["Ti", 0.0963, 0.8603, 0.8644], ["O", 0.1723, 0.8443, 0.7111], ["O", 0.352, 0.1766, 0.5244], ["O", 0.2306, 0.9844, 0.5535], ["Ti", 0.48, 0.7431, 0.6167], ["O", 0.8754, 0.8772, 0.46], ["O", 0.6699, 0.8386, 0.9035], ["N", 0.704, 0.9037, 0.7158], ["N", 0.1969, 0.7411, 0.8945], ["O", 0.0248, 0.1064, 0.5917], ["Ti", 0.5651, 0.9447, 0.8647], ["O", 0.7615, 0.204, 0.7109], ["O", 0.9854, 0.7002, 0.7262], ["Al", 0.3721, 0.1929, 0.6502], ["Al", 0.3468, 0.5477, 0.7734], ["Al", 0.9102, 0.5828, 0.9292], ["O", 0.897, 0.3359, 0.5687], ["O", 0.7967, 0.6362, 0.8904], ["Al", 0.5476, 0.9812, 0.692], ["O", 0.55, 0.0791, 0.741], ["N", 0.6104, 0.1302, 0.4641], ["Ti", 0.6835, 0.8647, 0.776], ["Ti", 0.9948, 0.3464, 0.8804], ["O", 0.8047, 0.0559, 0.6375], ["Ti", 0.415, 0.0135, 0.7708], ["Al", 0.1546, 0.0176, 0.6035], ["Ti", 0.9447, 0.2169, 0.7174], ["O", 0.8808, 0.3604, 0.7612], ["N", 0.2728, 0.4842, 0.9509], ["O", 0.3008, 0.9285, 0.9665], ["Al", 0.2703, 0.9203, 0.671], ["N", 0.4445, 0.8236, 0.8681], ["Ti", 0.5133, 0.1201, 0.5176], ["O", 0.9538, 0.0495, 0.7155], ["Al", 0.1999, 0.5688, 0.9024], ["Ti", 0.5872, 0.684, 0.9174], ["Ti", 0.847, 0.0666, 0.8565], ["Ti", 0.3353, 0.8348, 0.5363], ["Ti", 0.9005, 0.1995, 0.6104], ["O", 0.305, 0.7913, 0.4809], ["N", 0.9356, 0.9089, 0.8776], ["O", 0.195, 0.9813, 0.8891], ["O", 0.2495, 0.243, 0.9069], ["Ti", 0.0508, 0.4061, 0.7826], ["O", 0.7748, 0.7254, 0.7897], ["O", 0.4518, 0.9797, 0.4875], ["O", 0.7581, 0.3056, 0.4919], ["N", 0.2387, 0.7137, 0.5608], ["Ti", 0.7976, 0.5453, 0.8394], ["O", 0.515, 0.5514, 0.4812], ["O", 0.3226, 0.4835, 0.5393], ["Al", 0.4996, 0.4843, 0.8409], ["O", 0.9903, 0.4377, 0.4888], ["O", 0.3145, 0.486, 0.8705], ["Ti", 0.3232, 0.8527, 0.9131], ["O", 0.8151, 0.9681, 0.961], ["O", 0.4192, 0.5668, 0.723], ["O", 0.1205, 0.6272, 0.9944], ["O", 0.0603, 0.8253, 0.8022], ["O", 0.263, 0.0717, 0.6439], ["O", 0.87, 0.821, 0.6622], ["O", 0.3705, 0.3683, 0.454], ["O", 0.3607, 0.2962, 0.6071], ["Ti", 0.7178, 0.3498, 0.5467], ["O", 0.5689, 0.0398, 0.5647], ["O", 0.7127, 0.1191, 0.8874], ["Ti", 0.6065, 0.2353, 0.7119], ["O", 0.4952, 0.0674, 0.8252], ["O", 0.4763, 0.2951, 0.9532], ["Ti", 0.1286, 0.1354, 0.9164], ["O", 0.139, 0.2697, 0.5399], ["N", 0.0943, 0.2616, 0.7457], ["O", 0.4893, 0.0367, 0.9096], ["O", 0.2004, 0.1764, 0.4605], ["O", 0.612, 0.6637, 0.6613], ["N", 0.634, 0.6378, 0.9765], ["Ti", 0.23, 0.5982, 0.6045], ["Al", 0.2, 0.5838, 0.5223], ["Al", 0.0283, 0.3887, 0.5408], ["N", 0.9358, 0.7347, 0.9547], ["O", 0.1145, 0.8955, 0.638], ["O", 0.0345, 0.036, 0.4928], ["O", 0.1139, 0.646, 0.6467], ["N", 0.5359, 0.1327, 0.6596], ["O", 0.8296, 0.4808, 0.9625], ["Ti", 0.9418, 0.7119, 0.78], ["O", 0.719, 0.2255, 0.5932], ["O", 0.4589, 0.6149, 0.8115], ["Ti", 0.2593, 0.2979, 0.7474], ["Ti", 0.8387, 0.8441, 0.9225], ["Ti", 0.0443, 0.7729, 0.6718], ["O", 0.8396, 0.1576, 0.808], ["O", 0.5191, 0.85, 0.7838], ["O", 0.5795, 0.3868, 0.6879]]}, "structure_after_r2scan": {"lattice_angstrom": [[10.88, 0.0, 0.0], [0.0, 10.88, 0.0], [0.0, 0.0, 30.941]], "sites_fractional": [["Si", 0.978, 0.9738, 0.4439], ["Si", 0.2783, 0.2618, 0.4267], ["Si", 0.0448, 0.5103, 0.4476], ["Si", 0.2353, 0.7297, 0.4429], ["Si", 0.5277, 0.0165, 0.434], ["Si", 0.7228, 0.234, 0.444], ["Si", 0.4701, 0.4734, 0.4358], ["Si", 0.7716, 0.7672, 0.4436], ["Si", 0.1271, 0.3779, 0.3937], ["Si", 0.3876, 0.1173, 0.3887], ["Si", 0.1229, 0.871, 0.3992], ["Si", 0.3723, 0.6273, 0.3955], ["Si", 0.6268, 0.3749, 0.3967], ["Si", 0.8748, 0.1266, 0.4017], ["Si", 0.6348, 0.868, 0.3956], ["Si", 0.8839, 0.6157, 0.4045], ["Si", 0.9972, 0.2484, 0.3533], ["Si", 0.2464, 0.9945, 0.3519], ["Si", 0.9989, 0.7451, 0.3543], ["Si", 0.2501, 0.5038, 0.3503], ["Si", 0.5063, 0.2535, 0.3493], ["Si", 0.754, 0.0032, 0.3528], ["Si", 0.5013, 0.7497, 0.3521], ["Si", 0.7549, 0.5025, 0.3545], ["Si", 0.125, 0.125, 0.3077], ["Si", 0.375, 0.375, 0.3077], ["Si", 0.125, 0.625, 0.3077], ["Si", 0.375, 0.875, 0.3077], ["Si", 0.625, 0.125, 0.3077], ["Si", 0.875, 0.375, 0.3077], ["Si", 0.625, 0.625, 0.3077], ["Si", 0.875, 0.875, 0.3077], ["Si", 0.0, 0.0, 0.2637], ["Si", 0.25, 0.25, 0.2637], ["Si", 0.0, 0.5, 0.2637], ["Si", 0.25, 0.75, 0.2637], ["Si", 0.5, 0.0, 0.2637], ["Si", 0.75, 0.25, 0.2637], ["Si", 0.5, 0.5, 0.2637], ["Si", 0.75, 0.75, 0.2637], ["Si", 0.125, 0.375, 0.2198], ["Si", 0.375, 0.125, 0.2198], ["Si", 0.125, 0.875, 0.2198], ["Si", 0.375, 0.625, 0.2198], ["Si", 0.625, 0.375, 0.2198], ["Si", 0.875, 0.125, 0.2198], ["Si", 0.625, 0.875, 0.2198], ["Si", 0.875, 0.625, 0.2198], ["Si", 0.0, 0.25, 0.1758], ["Si", 0.25, 0.0, 0.1758], ["Si", 0.0, 0.75, 0.1758], ["Si", 0.25, 0.5, 0.1758], ["Si", 0.5, 0.25, 0.1758], ["Si", 0.75, 0.0, 0.1758], ["Si", 0.5, 0.75, 0.1758], ["Si", 0.75, 0.5, 0.1758], ["Si", 0.125, 0.125, 0.1319], ["Si", 0.375, 0.375, 0.1319], ["Si", 0.125, 0.625, 0.1319], ["Si", 0.375, 0.875, 0.1319], ["Si", 0.625, 0.125, 0.1319], ["Si", 0.875, 0.375, 0.1319], ["Si", 0.625, 0.625, 0.1319], ["Si", 0.875, 0.875, 0.1319], ["Si", 0.9961, 0.0011, 0.0866], ["Si", 0.2492, 0.2517, 0.0877], ["Si", 0.9967, 0.4995, 0.0873], ["Si", 0.2501, 0.7494, 0.0871], ["Si", 0.4961, 0.0011, 0.0874], ["Si", 0.7527, 0.2526, 0.0865], ["Si", 0.5004, 0.4983, 0.0878], ["Si", 0.7444, 0.7584, 0.0874], ["Si", 0.118, 0.3675, 0.0429], ["Si", 0.3733, 0.1282, 0.0432], ["Si", 0.1211, 0.8733, 0.0434], ["Si", 0.3719, 0.617, 0.0434], ["Si", 0.6306, 0.383, 0.0425], ["Si", 0.8752, 0.1289, 0.0402], ["Si", 0.6142, 0.8782, 0.0406], ["Si", 0.8739, 0.6358, 0.0456], ["Si", 0.0294, 0.2208, 0.9939], ["Si", 0.2368, 0.0074, 0.0018], ["Si", 0.0186, 0.7292, 0.9975], ["Si", 0.223, 0.5106, 0.0014], ["Si", 0.5231, 0.2357, 0.0025], ["Si", 0.7254, 0.0249, 0.9994], ["Si", 0.5133, 0.7195, 0.9989], ["Si", 0.7412, 0.5298, 0.0001], ["Ti", 0.583, 0.1728, 0.9192], ["Ti", 0.3797, 0.3111, 0.5461], ["O", 0.5942, 0.247, 0.7799], ["O", 0.7015, 0.7196, 0.4877], ["N", 0.3777, 0.5649, 0.6292], ["O", 0.2479, 0.6749, 0.7833], ["Al", 0.6898, 0.7716, 0.669], ["Ti", 0.7546, 0.3054, 0.8001], ["O", 0.9812, 0.1465, 0.8766], ["O", 0.4489, 0.735, 0.9485], ["O", 0.298, 0.2714, 0.6885], ["O", 0.683, 0.974, 0.8269], ["O", 0.9377, 0.2555, 0.6622], ["O", 0.5783, 0.8656, 0.6394], ["Ti", 0.453, 0.2295, 0.8113], ["O", 0.3299, 0.1628, 0.7689], ["Ti", 0.4815, 0.5141, 0.6758], ["Ti", 0.3452, 0.3476, 0.9157], ["N", 0.6279, 0.1365, 0.9784], ["O", 0.6433, 0.4556, 0.8113], ["O", 0.5768, 0.5392, 0.8825], ["Al", 0.1507, 0.7919, 0.7658], ["Ti", 0.1754, 0.1022, 0.511], ["O", 0.3882, 0.3842, 0.7954], ["N", 0.0724, 0.3511, 0.8333], ["O", 0.1872, 0.4515, 0.7576], ["O", 0.8912, 0.5705, 0.8126], ["O", 0.2669, 0.8976, 0.7883], ["O", 0.5504, 0.2833, 0.5328], ["O", 0.6789, 0.5031, 0.5492], ["O", 0.3333, 0.8176, 0.6244], ["N", 0.8183, 0.3695, 0.8573], ["O", 0.0345, 0.5013, 0.9029], ["O", 0.0087, 0.2647, 0.943], ["Al", 0.374, 0.7553, 0.8108], ["O", 0.488, 0.295, 0.8672], ["Al", 0.8249, 0.9581, 0.6837], ["O", 0.1147, 0.4702, 0.5772], ["N", 0.4825, 0.727, 0.5561], ["N", 0.1275, 0.1017, 0.9784], ["Ti", 0.5933, 0.6301, 0.5204], ["N", 0.1507, 0.6142, 0.465], ["Ti", 0.6303, 0.0813, 0.6133], ["O", 0.3804, 0.9338, 0.7058], ["Ti", 0.0641, 0.8245, 0.8807], ["O", 0.1664, 0.8357, 0.7099], ["O", 0.3563, 0.157, 0.5202], ["O", 0.2156, 0.9653, 0.554], ["Ti", 0.4677, 0.7235, 0.6165], ["O", 0.8717, 0.8727, 0.4576], ["O", 0.645, 0.8262, 0.8989], ["N", 0.6853, 0.8944, 0.7106], ["N", 0.1929, 0.7137, 0.8994], ["O", 0.0027, 0.091, 0.5962], ["Ti", 0.5354, 0.9406, 0.862], ["O", 0.7437, 0.1932, 0.7119], ["O", 0.0015, 0.719, 0.7406], ["Al", 0.3573, 0.1789, 0.6466], ["Al", 0.3291, 0.5357, 0.7725], ["Al", 0.9149, 0.5823, 0.9292], ["O", 0.8905, 0.3182, 0.5679], ["O", 0.7881, 0.6403, 0.8968], ["Al", 0.5346, 0.9629, 0.6888], ["O", 0.5458, 0.0484, 0.7429], ["N", 0.6178, 0.1262, 0.4598], ["Ti", 0.651, 0.9035, 0.7722], ["Ti", 0.9781, 0.3344, 0.8801], ["O", 0.7862, 0.0416, 0.6359], ["Ti", 0.3848, 0.9975, 0.7669], ["Al", 0.136, 0.0038, 0.6026], ["Ti", 0.9238, 0.2011, 0.7179], ["O", 0.8635, 0.3573, 0.7596], ["N", 0.2625, 0.4547, 0.9518], ["O", 0.3089, 0.9288, 0.9651], ["Al", 0.2581, 0.9035, 0.6677], ["N", 0.4088, 0.8252, 0.865], ["Ti", 0.5183, 0.1003, 0.5127], ["O", 0.9362, 0.0353, 0.7128], ["Al", 0.1969, 0.5448, 0.9044], ["Ti", 0.5934, 0.6714, 0.9175], ["Ti", 0.8337, 0.0654, 0.8554], ["Ti", 0.3107, 0.8076, 0.5436], ["Ti", 0.8834, 0.1893, 0.6125], ["O", 0.2978, 0.7968, 0.4853], ["N", 0.8975, 0.9043, 0.8751], ["O", 0.1597, 0.9526, 0.8967], ["O", 0.2414, 0.2191, 0.9026], ["Ti", 0.0312, 0.396, 0.7803], ["O", 0.7636, 0.7804, 0.7842], ["O", 0.4627, 0.9708, 0.4798], ["O", 0.7673, 0.305, 0.4891], ["N", 0.2113, 0.6807, 0.5586], ["Ti", 0.7512, 0.522, 0.8492], ["O", 0.5135, 0.5419, 0.4806], ["O", 0.3056, 0.4472, 0.528], ["Al", 0.4764, 0.473, 0.8406], ["O", 0.0366, 0.4475, 0.4982], ["O", 0.3235, 0.473, 0.8738], ["Ti", 0.313, 0.8285, 0.9156], ["O", 0.7939, 0.9528, 0.9598], ["O", 0.403, 0.5536, 0.7224], ["O", 0.1214, 0.6194, 0.99], ["O", 0.0514, 0.7999, 0.8177], ["O", 0.2513, 0.0544, 0.6406], ["O", 0.8574, 0.799, 0.6644], ["O", 0.3769, 0.3592, 0.4491], ["O", 0.3677, 0.2744, 0.6016], ["Ti", 0.7144, 0.3413, 0.5439], ["O", 0.5714, 0.0277, 0.5624], ["O", 0.7233, 0.1414, 0.891], ["Ti", 0.5873, 0.2145, 0.7135], ["O", 0.4503, 0.0584, 0.8238], ["O", 0.475, 0.2909, 0.9537], ["Ti", 0.1148, 0.1205, 0.9166], ["O", 0.13, 0.2301, 0.5423], ["N", 0.0733, 0.2496, 0.7463], ["O", 0.4957, 0.0387, 0.9076], ["O", 0.1982, 0.1769, 0.459], ["O", 0.5985, 0.6402, 0.6608], ["N", 0.6358, 0.633, 0.9768], ["Ti", 0.2098, 0.5832, 0.6088], ["Al", 0.1774, 0.5472, 0.5207], ["Al", 0.0345, 0.3582, 0.547], ["N", 0.9599, 0.7445, 0.9445], ["O", 0.098, 0.8793, 0.637], ["O", 0.0388, 0.0204, 0.4891], ["O", 0.0985, 0.6326, 0.6525], ["N", 0.5195, 0.1169, 0.6598], ["O", 0.8352, 0.4811, 0.9627], ["Ti", 0.9145, 0.721, 0.7908], ["O", 0.7048, 0.2241, 0.5947], ["O", 0.4401, 0.6058, 0.8109], ["Ti", 0.2372, 0.2893, 0.7408], ["Ti", 0.8165, 0.8329, 0.9197], ["Ti", 0.0342, 0.7653, 0.6756], ["O", 0.8303, 0.1524, 0.8049], ["O", 0.4979, 0.8446, 0.7841], ["O", 0.5518, 0.3621, 0.6895]]}, "definitions": "The barrier for holes is the channel's valence edge less the insulator's, and that for electrons is the insulator's conduction edge less the channel's. By our own rule, the glass's valence edge passes over one filled level for every 20 anions, which in oxides usually puts it 0.2 to 0.7 eV under the highest, and with nitrogen can put it further. Its conduction edge passes over up to as many empty levels that are spread over fewer than ten atoms.", "notes_on_the_results": {"why_null": "Most of this design's stacks have no gap, so charge can cross their interfaces and pin the line-up. The mean barriers are left null, as are those of each stack with no gap."}, "run_times": ["r²SCAN and HSE06 on the channel's crystal in our DFT code (8 atoms): 26 s on 16 vCPUs (Intel Xeon).", "melt, quench and vibrations of the glass with PET-MAD, 6 runs (110 atoms): 1,560 to 2,005 s each on 4 vCPUs (AMD EPYC).", "r²SCAN relaxation of the glass in our DFT code, 6 runs (110 atoms): 157 to 852 s each on 16 vCPUs (AMD EPYC).", "levels of the glass in our DFT code, once with HSE06 and twice with dielectric-dependent PBE0, 6 runs (110 atoms): 272 to 704 s each on 16 vCPUs (AMD EPYC, Intel Xeon).", "melt and quench of the insulator on the channel with PET-MAD, 10 runs (226 atoms): 1,155 to 1,613 s each on 16 vCPUs (AMD EPYC).", "r²SCAN relaxation of the stack in our DFT code, 10 runs (226 atoms): 199 to 655 s each on 16 vCPUs (AMD EPYC, Intel Xeon)."]}